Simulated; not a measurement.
{"formula": "Ca2AgSb", "space_group": "P4/mmm", "property": "plasma frequency and Fermi velocity", "method": {"name": "r²SCAN+rVV10", "program": "The DFT code and BoltzTraP2 26.3.1", "known_error": "In our tests on 28 metals, its plasma frequencies missed the measured ones by 13% in the median and were mostly too high, most of all in the magnets Fe and FeSn, at 1.7 and 2.6 times the measured."}, "notes": ["BoltzTraP2 interpolated the bands from 468 irreducible k-points. The sums over the Fermi surface are at 300 K, without spin–orbit coupling. The plasma frequency is Drude's, unscreened. All electrons are taken to have one mean free path λ, which isn't calculated. Correlations that make electrons heavier are left out."], "values": {"plasma_frequency_eV": 2.92, "rms_fermi_velocity_1e5_m_per_s": 5.72, "resistivity_times_mean_free_path_1e-16_ohm_m2": 35.8, "lowest_plasma_frequency_eV": 2.63, "highest_plasma_frequency_eV": 3.43, "resistivity_times_mean_free_path_along_best_axis_1e-16_ohm_m2": 26.6, "resistivity_times_mean_free_path_along_worst_axis_1e-16_ohm_m2": 43.4}, "structure": {"cell": {"a": 5.091, "c": 4.028}, "sites": [["Ca", "2e", 0, 0.5, 0.5], ["Ag", "1a", 0, 0, 0], ["Sb", "1c", 0.5, 0.5, 0]], "relaxed_in": "r²SCAN+rVV10", "starting_structure": "a calculated one from the Alexandria database"}, "ground_state": {"method": "r²SCAN+rVV10", "program": "dft", "energy_above_hull_meV_per_atom": 137, "magnetic_order": "none"}, "notes_on_the_results": {"notes": ["The plasma frequency is 2.63 eV in the ab plane and 3.43 along c, with a root mean square of 2.92. On their own k-mesh, these sums have 0.26 states per eV and atom at the Fermi level.", "The resistivity times λ is 43.4 × 10⁻¹⁶ Ω m² in the ab plane and 26.6 along c, with a harmonic mean of 35.8.", "The remaining notes are on the crystal's structure and ground state.", "Another structure of this formula, one built by analogy with a form of Ca₂AuSb, in space group Fm-3m, lies 31 meV per atom below the crystal."]}, "run_times": {"this_property": ["r²SCAN+rVV10 single point with band energies, 4 runs (4 atoms, 432 k-points): from 12 s (bands at 80 k-points) to 17 s (bands at 189 k-points) on 4 vCPUs (Intel Xeon), summing to 60 s.", "r²SCAN+rVV10 single point with band energies (4 atoms, 432 k-points, bands at 468 k-points): 9 s on 16 vCPUs (Intel Xeon).", "BoltzTraP2, band interpolation and Boltzmann transport, 3 runs (4 atoms, 3 bands): from 6 s (80 irreducible k-points) to 7 s (468 irreducible k-points) on 4 vCPUs (AMD EPYC), summing to 20 s.", "Together these used 7.7 vCPU-minutes."]}}